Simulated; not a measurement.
{"subject": "A step of wet etching: the Si–O bond of Si(OSiH₃)₂F–OSiH₃, attacked in water by HF with acetic acid, with 3 further water molecules", "context": "The cluster is a free molecule that stands for one site of SiO₂, with no lattice to hold it. The etchant is met in HF diluted with acetic acid. Clusters and etchants are crossed systematically, so this needn't be a workable etch, and one step's rate isn't a film's etch rate.", "cluster_smiles": "F[Si:1](O[SiH3])(O[SiH3])[O:2][SiH3]", "etchant_smiles": "[FH:3].CC(O)=O", "numbered_atoms": "1 is the centre, 2 leaves it, and 3 or an atom like it attacks. Protons on N, O, S and halogens are free to move, so the names are of the starting forms.", "total_charge": 0, "method": {"search": "A learned potential (OrbMol-v2), with a correction for the solvent that we fitted to DFT, searched at random for the complexes, intermediates and saddles, with protons passing directly or by way of the other molecules. It kept only paths on which the named etchant breaks the named bond, though a water may bind the centre too, and which leave the cluster's other bonds whole. So an attack by another of the molecules, on another bond or on a capping group may be faster. Most of that search ran on a quicker network that we taught to copy the potential, which then refined the lowest. All structures are closed shells, so no path by way of radicals, or of the solid's own electrons and holes, was searched.", "structures_and_vibrations": "B3LYP-D4 in PySCF, in a C-PCM continuum of water with SMD's radii (but at least 2 Å for metals), then converged the lowest candidates, followed each saddle downhill to both its ends by relaxations in short steps, and gave the vibrations, by differences of its forces. Its basis is def2-SVP on H to F, and def2-TZVP on heavier atoms without the main groups' f functions, with diffuse functions on N, chalcogens and halogens. Every structure, vibration and energy here is from DFT or beyond. ", "energies": "Final energies are single points by PySCF, in the def2-TZVPD basis with density fitting, in SMD's continuum of water at 25 °C, with SMD18's radii for Br and I and at least 2 Å for each metal. Elements past Kr have def2's scalar-relativistic core potentials, and there is no other relativity, no spin–orbit coupling and no counterpoise correction. The second continuum is C-PCM, with 1.2 times the van der Waals radii (1.32 Å for H, and at least 2.4 Å for metals) and no surface tensions. The values in a vacuum are on the same structures. There most ions with two or more negative charges don't bind their last electrons, which only the basis holds in. CCSD(T) is a composite estimate of its basis limit in a vacuum, with ωB97M-V's solvation energy added: Hartree–Fock in quadruple zeta, MP2's correlation extrapolated from triple and quadruple zeta (both by PySCF), and Psi4's DLPNO-CCSD(T) less its local MP2 in triple zeta, with its normal cut-offs, but for a tight one on pairs and looser ones on triples. The bases are jun-cc-pV(n+d)Z for H, B to F and Al to Cl, cc-pwCVnZ for the d block, and aug-cc-pwCVnZ less its highest diffuse shell for the heavier p block, with core potentials from Cu on. The d block's outer cores and the heavier p block's d shells are correlated, and other cores are frozen. On 14 small reactions of ours, the local approximation was 0.014 eV (0.6% of their mean size) from canonical CCSD(T) on average, and at most 0.04 eV (3%), and bound every complex a little too weakly.", "charges_and_bond_orders": "Charges, Wiberg's bond orders (both in intrinsic atomic orbitals) and frontier levels are ωB97M-V's in SMD. Atoms are numbered by their lines in that point's own structure, and angles are in degrees.", "free_energies": "A free energy adds to each method's energy the zero-point and thermal terms of a rigid rotor and harmonic oscillator, with Grimme's free-rotor entropy for soft modes, at 1 mol/L. Each state is the lowest arrangement that was found for it, with no symmetry number or entropy of conformers, so values are for one bond. Changes of conformer and of hydrogen bonds, the moves of protons away from an intermediate's centre or within the reactants' and products' complexes, and a metal's uptake of water are all taken to be fast.", "barriers_and_rates": "The barrier is the largest rise in free energy along the path, from the separate reactants, their complex, or any intermediate that is reached before that rise's top. B3LYP-D4, with estimated thermal terms, judges which minima off the path are so reached. But where such a minimum seemed deep enough to raise the barrier, and its way in lay within about 30 kJ/mol of that top, ωB97M-V at 25 °C settles it for all methods. Every method's barrier is along the path that is lowest by ωB97M-V, which needn't be its own lowest. Rates are Eyring's, with no tunnelling or recrossing. The continuum is that of pure water at 25 °C at every temperature, which is a rough stand-in for a hot or concentrated bath, and its own entropy is counted in the energy. Bringing molecules together costs a gas's entropy here, so a barrier from the separate reactants probably grows too fast with temperature, by roughly 15 kJ/mol in 100 K, and these rates give no reliable activation energy."}, "known_errors": "These calculations missed their check against measurements, in every method. On 31 measured rates of molecules in water, ωB97M-V's barriers are 13 kJ/mol (17%) off on average, which is over a hundredfold in rate. It orders 49 of 53 clearly different pairs of molecules' rates rightly, but its differences are about as far off as the measured ones are large. Against 19 etch rates of Si, Ge and their compounds, each taken as one site's barrier, it's 27 kJ/mol (30%) off, and orders only 16 of 21 clear pairs rightly, so it doesn't predict selectivities. Its 22 activation energies are 30 kJ/mol (51%) too low on average. No molecule tested an oxidation, fluoride's attack on Si, or any bond of Si or Ge but Si–O, and nothing tested HfO₂, ZrO₂, a low-k film or any III–V compound but AlN. For Si–O bonds, ωB97M-V's barriers are 13 kJ/mol (19%) too high on average for four methylsiloxanes with H₃O⁺ and OH⁻, but 30 (30%) too low against six etch rates of silica. In our own tests, three new searches in place of the one, with an earlier and less thorough way of following them up, moved 102 barriers by 4 kJ/mol (6%) on average, 13 of them by over 10, and by at most 26. Converging and vibrating the structures again in a triple-zeta basis on every atom moved 21 smaller cases' barriers by 1.2 kJ/mol (1.4%) on average, and by at most 4. The forces leave out the grid's response. Adding it, on a finer grid, moved 34 structures' free energies by 0.3 kJ/mol on average (0.4% of a typical barrier), and by at most 3.", "separate_reactants": {"about": "The zero of every level is the cluster alone at 1 mol/L, and the etchant together with its waters at 1 mol/L, each in the continuum. That leaves out the coming together of C₂H₄O₂ and HF from a dilute bath, whose free energy is +5 kJ/mol by ωB97M-V at 1 mol/L, from three waters round each.", "cluster": {"centre": "Si2", "centre's_charge": 2.02, "centre's_neighbours": [{"atoms": "Si2–O7", "group": "O(Si), which leaves", "length_ang": 1.605, "bond_order": 0.75, "charge": -1.02, "hydrogen_bonds_accepted": 0}, {"atoms": "Si2–F1", "group": "F", "length_ang": 1.605, "bond_order": 0.63, "charge": -0.58, "hydrogen_bonds_accepted": 0, "angle_from_the_leaving_atom": 107}, {"atoms": "Si2–O3", "group": "O(Si)", "length_ang": 1.606, "bond_order": 0.75, "charge": -1.02, "hydrogen_bonds_accepted": 0, "angle_from_the_leaving_atom": 112}, {"atoms": "Si2–O5", "group": "O(Si)", "length_ang": 1.606, "bond_order": 0.75, "charge": -1.02, "hydrogen_bonds_accepted": 0, "angle_from_the_leaving_atom": 112}], "highest_filled_eV": -11.24, "lowest_empty_eV": 0.705}, "etchant_with_its_waters": {"molecules": "C₂H₄O₂ + HF + 3 H₂O", "highest_filled_eV": -10.749}}, "mechanism": "associative: the centre takes a new group, and the bond breaks afterwards", "lowest_path_found": [{"point": "the reactants' complex", "molecules": "Si₄H₉O₃F + C₂H₄O₂ + F⁻ + H₃O⁺ + 2 H₂O", "free_energy_at_25_C_kJ_per_mol": {"PBE0-D3(BJ)": 36.0, "r²SCAN-D4": 31.8, "LC-ωPBE-D3(BJ)": 31.9, "ωB97M-V in C-PCM": 43.8}, "energy_without_thermal_terms_by_ωB97M-V_kJ_per_mol": -33.0, "centre": "Si2", "centre's_charge": 2.0, "centre's_neighbours": [{"atoms": "Si2–O7", "group": "O(Si), which leaves", "length_ang": 1.62, "bond_order": 0.73, "charge": -1.01, "hydrogen_bonds_accepted": 1}, {"atoms": "Si2–F1", "group": "F", "length_ang": 1.61, "bond_order": 0.63, "charge": -0.58, "hydrogen_bonds_accepted": 0, "angle_from_the_leaving_atom": 106}, {"atoms": "Si2–O3", "group": "O(Si)", "length_ang": 1.602, "bond_order": 0.76, "charge": -1.01, "hydrogen_bonds_accepted": 0, "angle_from_the_leaving_atom": 110}, {"atoms": "Si2–O5", "group": "O(Si)", "length_ang": 1.594, "bond_order": 0.77, "charge": -1.01, "hydrogen_bonds_accepted": 0, "angle_from_the_leaving_atom": 113}]}, {"point": "saddle 1", "what": "Between the two ends of its descents, Si2–F9 forms.", "unstable_mode_per_cm": "134i", "that_mode_mostly_changes": ["Si2–F9"], "free_energy_at_25_C_kJ_per_mol": {"ωB97M-V": 44.0, "PBE0-D3(BJ)": 52.3, "r²SCAN-D4": 41.6, "LC-ωPBE-D3(BJ)": 47.8, "ωB97M-V in C-PCM": 58.2}, "energy_without_thermal_terms_by_ωB97M-V_kJ_per_mol": -32.7, "centre": "Si2", "centre's_charge": 1.95, "centre's_neighbours": [{"atoms": "Si2–O7", "group": "O(Si), which leaves", "length_ang": 1.626, "bond_order": 0.72, "charge": -1.01, "hydrogen_bonds_accepted": 0}, {"atoms": "Si2–F1", "group": "F", "length_ang": 1.65, "bond_order": 0.56, "charge": -0.61, "hydrogen_bonds_accepted": 0, "angle_from_the_leaving_atom": 99}, {"atoms": "Si2–O3", "group": "O(Si)", "length_ang": 1.639, "bond_order": 0.7, "charge": -1.0, "hydrogen_bonds_accepted": 1, "angle_from_the_leaving_atom": 117}, {"atoms": "Si2–O5", "group": "O(Si)", "length_ang": 1.624, "bond_order": 0.74, "charge": -1.01, "hydrogen_bonds_accepted": 0, "angle_from_the_leaving_atom": 119}, {"atoms": "Si2–F9", "group": "F", "length_ang": 2.163, "bond_order": 0.2, "charge": -0.61, "hydrogen_bonds_accepted": 2, "angle_from_the_leaving_atom": 81}]}, {"point": "intermediate 1", "what": "an adduct", "molecules": "Si₄H₉O₃F₂⁻ + C₂H₄O₂ + H₃O⁺ + 2 H₂O", "free_energy_at_25_C_kJ_per_mol": {"ωB97M-V": 28.2, "PBE0-D3(BJ)": 35.6, "r²SCAN-D4": 24.3, "LC-ωPBE-D3(BJ)": 32.7, "ωB97M-V in C-PCM": 49.9}, "energy_without_thermal_terms_by_ωB97M-V_kJ_per_mol": -56.0, "centre": "Si2", "centre's_charge": 1.93, "centre's_neighbours": [{"atoms": "Si2–O7", "group": "O(Si), which leaves", "length_ang": 1.657, "bond_order": 0.69, "charge": -1.02, "hydrogen_bonds_accepted": 0}, {"atoms": "Si2–F1", "group": "F", "length_ang": 1.725, "bond_order": 0.48, "charge": -0.63, "hydrogen_bonds_accepted": 0, "angle_from_the_leaving_atom": 91}, {"atoms": "Si2–O3", "group": "O(Si)", "length_ang": 1.657, "bond_order": 0.69, "charge": -1.02, "hydrogen_bonds_accepted": 0, "angle_from_the_leaving_atom": 121}, {"atoms": "Si2–O5", "group": "O(Si)", "length_ang": 1.678, "bond_order": 0.65, "charge": -0.99, "hydrogen_bonds_accepted": 1, "angle_from_the_leaving_atom": 120}, {"atoms": "Si2–F9", "group": "F", "length_ang": 1.749, "bond_order": 0.45, "charge": -0.6, "hydrogen_bonds_accepted": 1, "angle_from_the_leaving_atom": 89}]}, {"point": "saddle 2", "what": "Between the two ends of its descents, H36 moves from O16 to O7.", "unstable_mode_per_cm": "525i", "that_mode_mostly_changes": ["O16–H36", "O7–H36"], "free_energy_at_25_C_kJ_per_mol": {"ωB97M-V": 37.0, "PBE0-D3(BJ)": 40.7, "r²SCAN-D4": 31.7, "LC-ωPBE-D3(BJ)": 36.3, "ωB97M-V in C-PCM": 51.4}, "energy_without_thermal_terms_by_ωB97M-V_kJ_per_mol": -30.2, "note": "By ωB97M-V, with the thermal terms, it lies under a neighbouring minimum, and so is no barrier from that side.", "centre": "Si2", "centre's_charge": 1.96, "centre's_neighbours": [{"atoms": "Si2–O7", "group": "OH(Si), which leaves", "length_ang": 1.844, "bond_order": 0.44, "charge": -0.9, "hydrogen_bonds_accepted": 0}, {"atoms": "Si2–F1", "group": "F", "length_ang": 1.716, "bond_order": 0.49, "charge": -0.6, "hydrogen_bonds_accepted": 1, "angle_from_the_leaving_atom": 176}, {"atoms": "Si2–O3", "group": "O(Si)", "length_ang": 1.64, "bond_order": 0.7, "charge": -1.01, "hydrogen_bonds_accepted": 0, "angle_from_the_leaving_atom": 92}, {"atoms": "Si2–O5", "group": "O(Si)", "length_ang": 1.647, "bond_order": 0.68, "charge": -1.01, "hydrogen_bonds_accepted": 0, "angle_from_the_leaving_atom": 88}, {"atoms": "Si2–F9", "group": "F", "length_ang": 1.629, "bond_order": 0.61, "charge": -0.59, "hydrogen_bonds_accepted": 0, "angle_from_the_leaving_atom": 87}], "other_changing_bonds": [{"atoms": "O7–H36", "length_ang": 1.198, "bond_order": 0.42}, {"atoms": "O16–H36", "length_ang": 1.217, "bond_order": 0.41}], "other_imaginary_modes_counted_as_real_per_cm": ["22i"]}, {"point": "intermediate 2", "what": "an adduct", "molecules": "Si₄H₁₀O₃F₂ + C₂H₄O₂ + 3 H₂O", "free_energy_at_25_C_kJ_per_mol": {"ωB97M-V": 40.5, "PBE0-D3(BJ)": 47.6, "r²SCAN-D4": 40.5, "LC-ωPBE-D3(BJ)": 42.2, "ωB97M-V in C-PCM": 52.7}, "energy_without_thermal_terms_by_ωB97M-V_kJ_per_mol": -33.9, "centre": "Si2", "centre's_charge": 1.97, "centre's_neighbours": [{"atoms": "Si2–O7", "group": "OH(Si), which leaves", "length_ang": 1.903, "bond_order": 0.39, "charge": -0.85, "hydrogen_bonds_accepted": 0}, {"atoms": "Si2–F1", "group": "F", "length_ang": 1.622, "bond_order": 0.62, "charge": -0.58, "hydrogen_bonds_accepted": 0, "angle_from_the_leaving_atom": 86}, {"atoms": "Si2–O3", "group": "O(Si)", "length_ang": 1.629, "bond_order": 0.72, "charge": -1.01, "hydrogen_bonds_accepted": 0, "angle_from_the_leaving_atom": 91}, {"atoms": "Si2–O5", "group": "O(Si)", "length_ang": 1.64, "bond_order": 0.69, "charge": -1.01, "hydrogen_bonds_accepted": 0, "angle_from_the_leaving_atom": 85}, {"atoms": "Si2–F9", "group": "F", "length_ang": 1.699, "bond_order": 0.51, "charge": -0.59, "hydrogen_bonds_accepted": 1, "angle_from_the_leaving_atom": 176}]}, {"point": "saddle 3", "what": "Between the two ends of its descents, Si2–O7 breaks.", "unstable_mode_per_cm": "146i", "that_mode_mostly_changes": ["Si2–O7"], "free_energy_at_25_C_kJ_per_mol": {"ωB97M-V": 39.9, "PBE0-D3(BJ)": 49.5, "r²SCAN-D4": 42.1, "LC-ωPBE-D3(BJ)": 46.2, "ωB97M-V in C-PCM": 50.3}, "energy_without_thermal_terms_by_ωB97M-V_kJ_per_mol": -32.4, "note": "By ωB97M-V, with the thermal terms, it lies under a neighbouring minimum, and so is no barrier from that side.", "centre": "Si2", "centre's_charge": 2.0, "centre's_neighbours": [{"atoms": "Si2–O7", "group": "OH(Si), which leaves", "length_ang": 2.271, "bond_order": 0.2, "charge": -0.87, "hydrogen_bonds_accepted": 0}, {"atoms": "Si2–F1", "group": "F", "length_ang": 1.602, "bond_order": 0.64, "charge": -0.57, "hydrogen_bonds_accepted": 0, "angle_from_the_leaving_atom": 80}, {"atoms": "Si2–O3", "group": "O(Si)", "length_ang": 1.611, "bond_order": 0.76, "charge": -1.01, "hydrogen_bonds_accepted": 0, "angle_from_the_leaving_atom": 83}, {"atoms": "Si2–O5", "group": "O(Si)", "length_ang": 1.613, "bond_order": 0.73, "charge": -1.01, "hydrogen_bonds_accepted": 0, "angle_from_the_leaving_atom": 81}, {"atoms": "Si2–F9", "group": "F", "length_ang": 1.647, "bond_order": 0.57, "charge": -0.59, "hydrogen_bonds_accepted": 1, "angle_from_the_leaving_atom": 176}]}, {"point": "the products' complex", "molecules": "Si₃H₆O₂F₂ + C₂H₄O₂ + SiH₄O + 3 H₂O", "free_energy_at_25_C_kJ_per_mol": {"ωB97M-V": 30.5, "PBE0-D3(BJ)": 37.5, "r²SCAN-D4": 31.9, "LC-ωPBE-D3(BJ)": 36.5, "ωB97M-V in C-PCM": 37.8}, "energy_without_thermal_terms_by_ωB97M-V_kJ_per_mol": -40.6, "centre": "Si2", "centre's_charge": 2.06, "centre's_neighbours": [{"atoms": "Si2–O7", "group": "OH(Si), which leaves", "length_ang": 3.319, "bond_order": 0, "charge": -0.9, "hydrogen_bonds_accepted": 1}, {"atoms": "Si2–F1", "group": "F", "length_ang": 1.603, "bond_order": 0.64, "charge": -0.57, "hydrogen_bonds_accepted": 0}, {"atoms": "Si2–O3", "group": "O(Si)", "length_ang": 1.586, "bond_order": 0.78, "charge": -1.01, "hydrogen_bonds_accepted": 0}, {"atoms": "Si2–O5", "group": "O(Si)", "length_ang": 1.591, "bond_order": 0.78, "charge": -1.01, "hydrogen_bonds_accepted": 0}, {"atoms": "Si2–F9", "group": "F", "length_ang": 1.597, "bond_order": 0.64, "charge": -0.56, "hydrogen_bonds_accepted": 0}]}], "barrier": {"at_25_C_kJ_per_mol": {"ωB97M-V": 44.0, "PBE0-D3(BJ)": 52.3, "r²SCAN-D4": 42.1, "LC-ωPBE-D3(BJ)": 47.8, "ωB97M-V in C-PCM": 58.2}, "range_over_the_methods_kJ_per_mol": 16.1, "that_range_as_percent_of_ωB97M-V's_barrier": 37, "by_ωB97M-V_it_runs": "from the separate reactants to saddle 1", "its_parts_by_ωB97M-V_kJ_per_mol": {"energy_in_a_vacuum": -21.2, "the_continuum": -11.5, "zero_point_energy": 11.6, "thermal_enthalpy": -2.6, "minus_T_times_entropy": 67.7}, "the_same_rise_by_the_structures'_B3LYP-D4_kJ_per_mol": 53.7}, "rates": [{"celsius": 25, "barrier_by_ωB97M-V_kJ_per_mol": 44.0, "log10_of_the_rate_per_second_with_1_mol_per_L_of_etchant_with_its_parts_together": {"ωB97M-V": 5.1, "PBE0-D3(BJ)": 3.6, "r²SCAN-D4": 5.4, "LC-ωPBE-D3(BJ)": 4.4, "ωB97M-V in C-PCM": 2.6}}, {"celsius": 80, "barrier_by_ωB97M-V_kJ_per_mol": 56.2, "log10_of_the_rate_per_second_with_1_mol_per_L_of_etchant_with_its_parts_together": {"ωB97M-V": 4.6, "PBE0-D3(BJ)": 3.3, "r²SCAN-D4": 4.9, "LC-ωPBE-D3(BJ)": 4.0, "ωB97M-V in C-PCM": 2.5}}], "another_path": {"mechanism": "associative: the centre takes a new group, and the bond breaks afterwards", "points": ["the reactants' complex", "saddle 1", "intermediate 1", {"point": "saddle 4", "what": "Between the two ends of its descents, Si2–O7 breaks and H34 moves from O16 to O7.", "unstable_mode_per_cm": "147i", "that_mode_mostly_changes": ["Si2–O7"], "free_energy_at_25_C_kJ_per_mol": {"ωB97M-V": 45.9, "PBE0-D3(BJ)": 57.3, "r²SCAN-D4": 48.2, "LC-ωPBE-D3(BJ)": 54.3, "ωB97M-V in C-PCM": 54.2}, "energy_without_thermal_terms_by_ωB97M-V_kJ_per_mol": -28.4, "centre": "Si2", "centre's_charge": 2.0, "centre's_neighbours": [{"atoms": "Si2–O7", "group": "OH(Si), which leaves", "length_ang": 2.273, "bond_order": 0.21, "charge": -0.87, "hydrogen_bonds_accepted": 1}, {"atoms": "Si2–F1", "group": "F", "length_ang": 1.646, "bond_order": 0.58, "charge": -0.6, "hydrogen_bonds_accepted": 0, "angle_from_the_leaving_atom": 176}, {"atoms": "Si2–O3", "group": "O(Si)", "length_ang": 1.608, "bond_order": 0.75, "charge": -1.01, "hydrogen_bonds_accepted": 0, "angle_from_the_leaving_atom": 81}, {"atoms": "Si2–O5", "group": "O(Si)", "length_ang": 1.614, "bond_order": 0.74, "charge": -1.01, "hydrogen_bonds_accepted": 0, "angle_from_the_leaving_atom": 82}, {"atoms": "Si2–F9", "group": "F", "length_ang": 1.608, "bond_order": 0.63, "charge": -0.56, "hydrogen_bonds_accepted": 0, "angle_from_the_leaving_atom": 79}], "other_changing_bonds": [{"atoms": "O7–H34", "length_ang": 1.023, "bond_order": 0.66}, {"atoms": "O16–H34", "length_ang": 1.557, "bond_order": 0.17}]}, "the products' complex"], "barrier_at_25_C_kJ_per_mol": {"ωB97M-V": 45.9, "PBE0-D3(BJ)": 57.3, "r²SCAN-D4": 48.2, "LC-ωPBE-D3(BJ)": 54.3, "ωB97M-V in C-PCM": 58.2}}, "net_reaction": {"about": "That bond's reaction with the neutral reagent, between separate molecules in the continuum with no explicit water, each at 1 mol/L but for water, which is pure. Against eight measured equilibria, ωB97M-V's net reactions are 28 kJ/mol (109%) too favourable for the four in which HF replaces a borate's OH, and 6 (47%) off on average for the rest. Against the NBS tables (Wagman et al., J. Phys. Chem. Ref. Data 11, Suppl. 2, 1982), ωB97M-V in SMD hydrates a lone HF 14 kJ/mol (43%) too weakly, and a water 4 kJ/mol (16%) too strongly, which by itself makes the side with HF too high.", "smiles": "F + F[Si](O[SiH3])(O[SiH3])O[SiH3] >> F[Si](F)(O[SiH3])O[SiH3] + O[SiH3]", "free_energy_at_25_C_kJ_per_mol": {"ωB97M-V": -23.7, "PBE0-D3(BJ)": -21.8, "r²SCAN-D4": -26.6, "LC-ωPBE-D3(BJ)": -19.7, "CCSD(T)": -23.1, "ωB97M-V in C-PCM": -20.4}, "energy_without_thermal_terms_by_ωB97M-V_kJ_per_mol": -16.1}, "other_saddles_or_held_points": {"about": "These are the structures' own B3LYP-D4 energies, with no thermal terms, above the reactants' complex. None is on the paths above.", "list": [{"between": ["an adduct", "an adduct"], "is_a_saddle": true, "energy_kJ_per_mol": 37.9, "changing_bonds_ang": ["O–H 1.20", "O–H 1.22"]}, {"between": ["intermediate 1", "an adduct"], "is_a_saddle": true, "energy_kJ_per_mol": 48.8, "changing_bonds_ang": ["Si–O 2.97"]}, {"between": ["the products' complex", "an adduct"], "is_a_saddle": true, "energy_kJ_per_mol": 49.3, "changing_bonds_ang": ["Si–O 2.62"]}]}, "starts_in_the_search": 9114, "series": ["Si–OSiH₃, with F or OSiH₃ on the centre, in which what changes is the number of OSiH₃ groups on the centre", "Si(OSiH₃)₂R–OSiH₃, in which what changes is the group R on the centre", "Si(OSiH₃)₂F–OSiH₃ with each etchant"], "structures_ang": {"the separate cluster": ["F -1.086 2.367 -0.563", "Si -0.433 0.937 -0.238", "O 0.934 1.213 0.558", "Si 2.558 0.988 0.772", "O -1.490 0.125 0.658", "Si -1.911 -0.629 2.069", "O -0.168 0.209 -1.644", "Si -0.313 -1.086 -2.662", "H 3.202 2.317 0.859", "H 2.765 0.236 2.030", "H 3.104 0.226 -0.376", "H -2.403 -1.984 1.737", "H -2.980 0.158 2.723", "H -0.724 -0.715 2.952", "H 1.004 -1.755 -2.765", "H -0.735 -0.583 -3.988", "H -1.322 -2.026 -2.122"], "the reactants' complex": ["F 0.367 -2.240 2.463", "Si -0.074 -1.142 1.371", "O 1.088 -1.066 0.270", "Si 2.435 -1.713 -0.446", "O -0.274 0.242 2.137", "Si -0.865 1.561 2.927", "O -1.443 -1.688 0.700", "Si -3.093 -1.445 0.684", "F 0.992 0.929 -3.243", "C 2.614 2.203 1.017", "C 1.730 2.035 -0.184", "O 2.315 1.438 -1.199", "O 0.554 2.404 -0.206", "O -1.782 1.087 -0.776", "O -0.603 -2.726 -1.897", "O -1.000 -0.284 -2.813", "H 3.638 -1.073 0.127", "H 2.364 -1.483 -1.901", "H 2.467 -3.168 -0.163", "H -1.816 2.283 2.058", "H -1.558 1.101 4.153", "H 0.269 2.436 3.291", "H -3.431 -0.244 1.477", "H -3.536 -1.315 -0.719", "H -3.718 -2.640 1.296", "H -0.056 0.239 -3.033", "H 2.227 2.993 1.671", "H 2.608 1.251 1.573", "H 3.650 2.412 0.719", "H 1.701 1.275 -2.005", "H -0.965 1.608 -0.595", "H -2.475 1.741 -0.947", "H -0.923 -2.622 -0.982", "H -1.393 0.218 -2.020", "H -1.193 -3.382 -2.300", "H -0.820 -1.226 -2.506"], "saddle 1": ["F -2.400 -2.634 1.177", "Si -1.051 -1.739 0.858", "O -1.672 -0.285 1.291", "Si -1.073 1.163 1.847", "O -0.037 -2.496 1.876", "Si 1.570 -2.487 2.269", "O -0.932 -2.031 -0.737", "Si -1.686 -2.815 -1.974", "F 0.706 -0.549 0.440", "C 3.715 3.222 0.361", "C 2.694 2.204 -0.046", "O 2.539 1.232 0.831", "O 2.057 2.277 -1.100", "O 0.526 0.341 -1.899", "O -3.666 0.363 -0.664", "O -1.823 1.013 -2.538", "H -0.007 0.939 2.846", "H -2.221 1.844 2.490", "H -0.584 1.998 0.730", "H 2.418 -2.756 1.086", "H 1.746 -3.591 3.243", "H 1.965 -1.216 2.914", "H -0.978 -2.455 -3.222", "H -3.105 -2.400 -2.065", "H -1.613 -4.281 -1.763", "H 0.507 -0.163 -1.020", "H 3.369 3.725 1.278", "H 3.864 3.960 -0.435", "H 4.663 2.718 0.601", "H -3.138 0.110 0.119", "H -0.448 0.623 -2.143", "H 1.079 1.160 -1.671", "H -4.211 1.109 -0.371", "H 1.827 0.565 0.597", "H -2.513 0.782 -1.859", "H -2.087 0.550 -3.348"], "intermediate 1": ["F -1.627 -2.261 -0.405", "Si 0.013 -1.741 -0.280", "O 0.521 -3.313 -0.155", "Si 1.980 -4.056 0.015", "O -0.354 -0.888 1.117", "Si -1.820 -0.558 1.823", "O -0.071 -0.994 -1.757", "Si -1.267 -0.734 -2.857", "F 1.664 -1.183 -0.131", "C -2.484 2.948 -0.659", "C -1.071 2.600 -0.306", "O -0.348 2.211 -1.333", "O -0.634 2.673 0.847", "O 1.717 -0.035 2.695", "O 2.142 1.313 -0.885", "O 1.809 2.199 1.513", "H 2.650 -3.658 1.277", "H 1.717 -5.515 0.053", "H 2.877 -3.763 -1.130", "H -2.465 -1.791 2.333", "H -2.727 0.136 0.882", "H -1.525 0.333 2.969", "H -2.440 -0.059 -2.255", "H -1.708 -2.011 -3.472", "H -0.702 0.132 -3.919", "H 2.056 0.340 -0.739", "H -2.482 3.751 -1.412", "H -2.965 2.069 -1.116", "H -3.037 3.264 0.232", "H 0.586 1.927 -1.104", "H 1.008 -0.448 2.142", "H 1.361 -0.001 3.597", "H 2.169 1.929 0.609", "H 2.827 1.448 -1.559", "H 1.796 1.321 2.073", "H 0.834 2.415 1.295"], "saddle 2": ["F 0.863 -1.223 -2.056", "Si -0.474 -0.739 -1.096", "O 0.212 0.718 -0.790", "Si -0.220 2.265 -0.432", "O -1.530 -0.932 -2.344", "Si -1.491 -1.239 -3.965", "O -1.928 -0.343 -0.033", "Si -3.521 -0.281 -0.554", "F -0.165 -1.978 -0.083", "C 2.222 1.253 2.859", "C 2.574 0.462 1.633", "O 2.370 -0.748 1.529", "O 3.089 1.173 0.651", "O 3.359 -0.215 -1.555", "O 0.404 -1.727 3.139", "O -1.537 -0.195 2.346", "H -1.444 2.644 -1.177", "H -0.470 2.412 1.022", "H 0.897 3.150 -0.831", "H -2.886 -1.135 -4.451", "H -0.645 -0.242 -4.663", "H -0.974 -2.603 -4.227", "H -3.702 0.756 -1.590", "H -4.290 0.096 0.657", "H -3.987 -1.599 -1.036", "H 2.471 -0.563 -1.786", "H 1.166 1.558 2.766", "H 2.319 0.627 3.755", "H 2.836 2.158 2.943", "H 1.178 -1.449 2.588", "H 3.611 0.353 -2.299", "H 3.210 0.613 -0.189", "H 0.244 -2.656 2.911", "H -1.258 0.710 2.567", "H -0.783 -0.811 2.647", "H -1.720 -0.270 1.145"], "intermediate 2": ["F 0.012 -1.960 -0.442", "Si -0.303 -0.618 -1.296", "O 0.201 0.810 -0.694", "Si -0.316 2.282 -0.168", "O -1.292 -0.697 -2.602", "Si -1.179 -0.778 -4.250", "O -1.910 -0.498 -0.282", "Si -3.477 -0.500 -0.922", "F 1.111 -0.840 -2.210", "C 1.890 0.905 3.182", "C 2.381 0.366 1.871", "O 2.309 -0.823 1.560", "O 2.870 1.276 1.052", "O 3.460 0.304 -1.313", "O 0.332 -2.265 2.790", "O -1.651 -0.577 2.197", "H -0.555 2.244 1.293", "H 0.737 3.274 -0.477", "H -1.572 2.656 -0.862", "H -2.562 -0.713 -4.771", "H -0.390 0.364 -4.767", "H -0.546 -2.053 -4.661", "H -3.664 0.663 -1.809", "H -4.349 -0.378 0.268", "H -3.753 -1.771 -1.621", "H 2.642 -0.089 -1.685", "H 0.806 1.083 3.085", "H 2.044 0.163 3.976", "H 2.376 1.856 3.435", "H 1.119 -1.799 2.414", "H 3.705 1.011 -1.931", "H 3.107 0.876 0.150", "H 0.505 -2.329 3.742", "H -1.372 0.294 2.522", "H -0.916 -1.206 2.453", "H -1.799 -0.533 0.771"], "saddle 3": ["F 0.183 -1.689 -0.563", "Si -0.252 -0.396 -1.403", "O -0.015 1.053 -0.740", "Si -0.857 2.284 -0.014", "O -1.475 -0.607 -2.433", "Si -1.888 -0.713 -4.033", "O -1.955 -0.496 0.097", "Si -3.533 -0.855 -0.304", "F 1.030 -0.419 -2.436", "C 1.724 1.867 2.947", "C 2.085 0.857 1.900", "O 1.672 -0.307 1.923", "O 2.896 1.305 0.970", "O 3.518 -0.354 -0.934", "O 2.979 -2.452 0.734", "O -0.960 -0.917 2.472", "H -2.171 2.464 -0.670", "H -1.030 2.015 1.428", "H -0.036 3.502 -0.193", "H -3.357 -0.865 -4.089", "H -1.470 0.522 -4.735", "H -1.225 -1.891 -4.640", "H -4.060 0.214 -1.178", "H -4.312 -0.909 0.956", "H -3.622 -2.163 -0.993", "H 2.815 -0.329 -1.607", "H 1.581 2.861 2.501", "H 0.828 1.550 3.493", "H 2.568 1.936 3.654", "H 2.313 -3.060 0.378", "H 3.405 -1.228 -0.485", "H 3.110 0.615 0.246", "H 2.460 -1.753 1.194", "H -1.319 -0.306 3.133", "H -0.007 -0.676 2.388", "H -1.624 -0.663 1.037"], "the products' complex": ["F -0.388 -1.077 3.479", "Si 0.264 -0.454 2.153", "O 0.387 -1.595 1.058", "Si 0.950 -2.983 0.355", "O -0.606 0.796 1.692", "Si -1.909 1.799 1.921", "O 2.175 0.648 -0.327", "Si 3.681 0.128 0.105", "F 1.705 0.034 2.637", "C -2.996 -1.888 -0.057", "C -2.098 -1.068 -0.936", "O -2.326 0.229 -0.850", "O -1.232 -1.555 -1.660", "O 0.898 3.053 -0.275", "O -0.806 1.994 -2.107", "O 0.940 -0.114 -2.530", "H 1.950 -3.595 1.260", "H 1.579 -2.646 -0.938", "H -0.189 -3.905 0.167", "H -1.661 2.594 3.146", "H -3.131 0.985 2.094", "H -2.025 2.693 0.755", "H 3.641 -1.240 0.679", "H 4.197 1.075 1.118", "H 4.588 0.109 -1.073", "H 0.208 -0.713 -2.251", "H -2.810 -1.619 0.995", "H -2.809 -2.957 -0.205", "H -4.048 -1.649 -0.273", "H -1.703 0.807 -1.393", "H 1.489 3.718 -0.657", "H 1.443 2.231 -0.213", "H -1.309 2.664 -2.594", "H 1.735 0.288 -1.156", "H -0.245 2.486 -1.450", "H 0.460 0.729 -2.669"], "saddle 4": ["F 1.556 -1.142 2.942", "Si 1.599 -0.494 1.430", "O 1.074 -1.744 0.565", "Si 0.422 -3.260 0.660", "O 0.658 0.799 1.647", "Si -0.176 1.560 2.862", "O 1.833 0.402 -0.646", "Si 3.187 1.185 -1.227", "F 3.181 -0.208 1.407", "C -3.304 -1.267 1.318", "C -2.455 -0.572 0.295", "O -2.367 0.731 0.476", "O -1.874 -1.167 -0.611", "O -0.595 2.096 -0.828", "O -0.411 1.678 -3.590", "O 0.226 -0.722 -2.319", "H 1.442 -4.188 1.205", "H 0.049 -3.678 -0.707", "H -0.762 -3.254 1.547", "H 0.776 1.960 3.925", "H -1.199 0.653 3.427", "H -0.808 2.761 2.279", "H 4.331 0.253 -1.365", "H 3.522 2.265 -0.274", "H 2.855 1.755 -2.555", "H -0.559 -0.840 -1.735", "H -2.721 -1.336 2.251", "H -3.563 -2.278 0.982", "H -4.210 -0.683 1.534", "H -1.703 1.189 -0.147", "H -0.567 2.006 -1.807", "H 0.227 1.672 -0.517", "H -1.191 1.768 -4.161", "H 1.237 -0.089 -1.317", "H 0.300 2.151 -4.051", "H -0.007 0.037 -2.895"]}, "run_times": ["search by a learned potential (OrbMol-v2) plus a model of solvation (36 atoms): 812 s on 32 vCPUs (AMD EPYC).", "convergence of saddles, with the descents to their ends, by B3LYP-D4 in C-PCM water, in PySCF, 7 runs (36 atoms): 1,060 to 1,809 s each on 16 vCPUs (AMD EPYC, Intel Xeon).", "relaxation of the lowest candidates by B3LYP-D4 in C-PCM water, in PySCF, 4 runs (36 atoms): 774 to 1,023 s each on 16 vCPUs (AMD EPYC, Intel Xeon).", "vibrations by B3LYP-D4 in C-PCM water, in PySCF, 16 runs (36 atoms): 571 to 1,114 s each on 32 vCPUs (AMD EPYC, Intel Xeon).", "search by a learned potential (OrbMol-v2) plus a model of solvation, 3 runs (13 to 19 atoms): 125 to 799 s each on 16 vCPUs (AMD EPYC).", "relaxation of the lowest candidates by B3LYP-D4 in C-PCM water, in PySCF (17 atoms): 213 s on 8 vCPUs (AMD EPYC).", "vibrations by B3LYP-D4 in C-PCM water, in PySCF, 3 runs (13 to 19 atoms): 110 to 227 s each on 16 vCPUs (AMD EPYC, Intel Xeon).", "relaxation of the lowest candidates by B3LYP-D4 in C-PCM water, in PySCF, 4 runs (2 to 19 atoms): 12 to 272 s each on 4 vCPUs (AMD EPYC, Intel Xeon).", "search by a learned potential (OrbMol-v2) plus a model of solvation, 2 runs (2 to 6 atoms): 11 to 18 s each on 4 vCPUs (AMD EPYC).", "vibrations by B3LYP-D4 in C-PCM water, in PySCF, 2 runs (2 to 6 atoms): 7 to 21 s each on 4 vCPUs (AMD EPYC).", "def2-TZVPD single points in PySCF, in four functionals in SMD water, and in ωB97M-V also in C-PCM and a vacuum, 8 runs (36 atoms): 1,245 to 1,647 s each on 8 vCPUs (AMD EPYC, Intel Xeon).", "def2-TZVPD single points in PySCF, in four functionals in SMD water, and in ωB97M-V also in C-PCM and a vacuum, 5 runs (2 to 19 atoms): 11 to 358 s each on 4 vCPUs (AMD EPYC)."]}